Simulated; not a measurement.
{"formula": "SrAu2O4", "space_group": "I4_1/a", "property": "surface energy and band edges", "of": {"face": "(1 1 0)", "terminations": ["O, with 2 Au at 0.80 Å beneath it as cut", "O, with Sr at 0.57 Å beneath it as cut"]}, "method": {"name": "r²SCAN on a slab", "program": "dft"}, "notes": ["The cut isn't flat, but goes round some atoms.", "The cut breaks 13.4 Sr–O (2.61 to 2.64 Å) and 4.5 Au–O (2.01 Å) bonds per nm², for the two new faces together.", "The slab's two sides differ, so its energy and stress are their means, and any pair of numbers is in the order of the terminations.", "The slab is bare and stoichiometric. A learned potential (PET-OMat) chose its cut.", "The values leave out spin–orbit coupling.", "The remaining notes are on the crystal's structure and ground state.", "In our tests on compounds of Rh, Ir, Pd, Pt or Au with oxygen or a halogen, the gap in r²SCAN was typically 30 to 50% narrower than HSE06's, which may itself be too wide.", "With spin–orbit coupling a gap in r²SCAN is usually too narrow, so it needn't be nearer the real one than the gap without."], "caution": "Some of these results are doubtful; see the notes after them.", "structure": {"origin_choice": 2, "cell": {"a": 6.213, "c": 10.188}, "sites": [["Sr", "4a", 0, 0.25, 0.125], ["Au", "8d", 0, 0, 0.5], ["O", "16f", 0.151, 0.4692, 0.3268]], "relaxed_in": "r²SCAN", "starting_structure": "a measured one from the Crystallography Open Database", "slab": {"atoms": 70, "thickness_A": 22.0, "surface_cell": {"a": 6.73, "b": 6.73, "gamma": 98.5}}}, "values": {"mean_surface_energy_J_per_m2": null, "ionisation_energy_eV": null, "electron_affinity_eV": null}, "ground_state": {"method": "r²SCAN", "program": "dft", "energy_above_hull_meV_per_atom": 0, "magnetic_order": "none"}, "notes_on_the_results": {"notes": ["As cut, the slab has an electric field inside, from a polar cut or from charge that passes between its sides, and it wasn't relaxed. Another termination of this face needn't have one. Such a field tilts a slab's levels, and makes its energy depend on its thickness. So its figures are unreliable, and none is given as a value."], "on_the_method": {"known_error": "None applies, since it gives no value."}}, "run_times": {"this_property": ["The learned potential PET-OMat, first guess at the structure, which DFT may not use (14 atoms): 11 s on 4 vCPUs (Intel Xeon).", "The learned potential PET-OMat, screening and relaxations of candidate slabs, 3 runs (at most 128 atoms): from 90 s (1 face) to 8.6 min (12 faces) on 16 vCPUs (AMD EPYC), summing to 12 min.", "r²SCAN single point, 24 runs: from 7 s (28 atoms, 36 k-points) to 7.4 min (168 atoms, 25 k-points, cell with vacuum) on 16 vCPUs (AMD EPYC), summing to 55 min.", "r²SCAN single point, 3 runs (14 atoms): from 10 s to 17 s (both of those: 54 k-points) on 4 vCPUs (AMD EPYC), summing to 39 s.", "r²SCAN relaxation in a fixed cell, 11 runs (cell with vacuum): from 43 s (56 atoms, 6 k-points, 6 steps) to 6.9 min (168 atoms, 12 k-points, 6 steps) on 16 vCPUs (AMD EPYC), summing to 34 min.", "r²SCAN single point with band energies, 3 runs (cell with vacuum): from 3.3 min (140 atoms, 6 k-points, bands at 17 k-points) to 10 min (168 atoms, 25 k-points, bands at 14 k-points) on 16 vCPUs (AMD EPYC), summing to 20 min.", "r²SCAN single point with band energies, 2 runs (14 atoms, bands at 1 k-point): 7 s (32 k-points) and 8 s (4×4×4 k-mesh) on 4 vCPUs (AMD EPYC).", "HSE06 single point with band energies (14 atoms, 4×4×4 k-mesh, bands at 2 k-points): 24 s on 16 vCPUs (AMD EPYC).", "HSE06 single point, 2 runs (cell with vacuum): 39 min (84 atoms, 2 k-points) and 77 min (56 atoms, 6 k-points) on 16 vCPUs (AMD EPYC).", "HSE06 single point (112 atoms, 4 k-points, cell with vacuum): 2.3 h on 32 vCPUs (AMD EPYC).", "HSE06 single point, unfinished (56 atoms, 8 k-points, cell with vacuum): 6.3 h on 16 vCPUs (AMD EPYC).", "Together these used 238 vCPU-hours.", "These runs were for 6 cuts of its faces together."]}}